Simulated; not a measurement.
{"case": "Te in place of Sb at the interface of InAs on GaSb(001)", "method": "The results below are calculated by density functional theory, and not measured. Each follows the name of its functional. The learned potential PET-MAD relaxed 54 starting structures. From its lowest and displacements of the best, r²SCAN in our DFT code (PAW, 500 eV, Gaussian smearing of 0.1 eV) relaxed 12 to 0.02 eV/Å on a shifted 3×3 k-mesh, and gave the listed sites' values on 7×7. The cell keeps the clean superlattice's size. HSE06, also in our DFT code, ran on the whole cell at r²SCAN's structures. Its value is its difference from r²SCAN on 2×2, added to r²SCAN's. Taking that on 2×2 with another shift instead moves the energies and shifts that are given by up to 0.01 eV. Band edges are the bulk crystal's in the same functional, placed in the cell by the potential at its atoms. A site has spin only where a moment is given. Nothing has spin–orbit coupling.", "check_against_measurements": "Eight partition energies, of B, P and As between Si or Ge and SiGe and of Be and Zn at junctions on GaAs and InP, were compared with values worked out from measured concentrations, after scaling to the measured alloy where that differed. r²SCAN had the preferred side right in all eight and missed them by 0.05 eV (root mean square), and HSE06 by 0.07 eV, against 0.12 eV for guessing no preference. Arsenic was tested only against Ge, and the values on Si are means over two ordered alloys, of which that with 25% Ge gave P no preference. No measurement tested the segregation energies to the interface itself, the shifts, the offsets, any interstitial, any other dopant or host, or any other sort of junction.", "numerical_checks": "In 13 cases at such junctions, r²SCAN single points in VASP came within 0.02 eV of our DFT code's for one segregation energy each and any shift, and a finer k-mesh moved those by up to 0.02 eV. A longer search found no lower site for that energy. In eight more, with Li, Na, Cu, Br, Tl, Pb, Sc and Cd, r²SCAN in VASP came within 0.03 eV.", "limits": "This is one ordered interface at 0 K, with one dopant atom in each cell. It has no steps, dislocations, vacancies, clusters or second phases, which can dominate a real sample, and nothing tests whether so much of the dopant would dissolve.", "interface": "Calculated figures here are r²SCAN's, unless another method is named. The cell is a coherent (001) superlattice of 32 Å of GaSb and 29 Å of InAs, in the zinc-blende structure, at r²SCAN's lattice constant of GaSb (a = 6.132 Å). The InAs is stretched by 0.4% in the plane. Both interfaces have In–Sb bonds. In r²SCAN the clean cell has no gap on a k-mesh through Γ, so a small shift of the bands can move charge between the layers. The atoms and the period were relaxed in r²SCAN from the ideal lattice's sites. No intermixed or stepped interface was tried, and there are no dislocations.", "definitions": "The segregation energy is that of the cell with Te on the lowest site found at the interface, less that with it on the lowest found in one side's interior, both in place of Sb. It is negative where the dopant prefers the interface, which reaches from about 4.1 Å under the boundary to 3.2 Å over it. The boundary is the height at which GaSb, below, meets InAs. The energies in sites count from that lowest site at the interface. Every cell is neutral and has one dopant, so in an interior too the dopants form a sheet. Its carriers can pass to the other side, 1 to 2 nm away, so that reference isn't a bulk crystal's at a set Fermi level. The shift is the rise that the dopant gives to the bands of InAs against those of GaSb, from the electrostatic potential at each side's deep atoms, followed along its slope to the boundary. Only one of the cell's two interfaces is doped. An offset is the edge of InAs less that of GaSb. It wasn't tried in place of Ga, In or As or as an interstitial, where it may lie lower.", "warnings": ["There is no value at a lower density, so how far the results are from a lone dopant's is untested."], "dopant_density_in_1e14_per_cm2": 1.33, "segregation_energy_eV": {"from the interior of GaSb": {"r2SCAN": -0.18, "HSE06": -0.16}}, "band_offset_shift_eV": {"r2SCAN": null, "HSE06": null}, "lowest_site_at_the_interface": {"relaxed_in": "r2SCAN", "place": "the first atomic layer of GaSb", "sort": "in place of Sb", "height_over_the_boundary_A": -0.9, "neighbours": "2 Ga at 2.75 Å and 2 In at 2.90 Å", "replaces_atom": 81}, "band_offsets_eV": {"r2SCAN": {"clean": {"valence": -0.4, "conduction": -0.77}}, "HSE06": {"clean": {"valence": -0.42, "conduction": -0.87}}}, "sites": [{"relaxed_in": "r2SCAN", "place": "the interior of GaSb", "sort": "in place of Sb", "height_over_the_boundary_A": -16.2, "neighbours": "4 Ga at 2.76 Å", "replaces_atom": 41, "counts_as_the_interface": false, "energy_eV": {"r2SCAN": 0.18, "HSE06": 0.16}}, {"relaxed_in": "r2SCAN", "place": "the seventh atomic layer of GaSb", "sort": "in place of Sb", "height_over_the_boundary_A": -10.1, "neighbours": "4 Ga at 2.76 Å", "replaces_atom": 57, "counts_as_the_interface": false, "energy_eV": {"r2SCAN": 0.17}}, {"relaxed_in": "r2SCAN", "place": "the third atomic layer of GaSb", "sort": "in place of Sb", "height_over_the_boundary_A": -4.0, "neighbours": "4 Ga at 2.75 to 2.77 Å", "replaces_atom": 73, "counts_as_the_interface": true, "energy_eV": {"r2SCAN": 0.14, "HSE06": 0.13}, "band_offset_shift_eV": {"r2SCAN": null, "HSE06": null}}, {"relaxed_in": "r2SCAN", "place": "the first atomic layer of GaSb", "sort": "in place of Sb", "height_over_the_boundary_A": -0.9, "neighbours": "2 Ga at 2.75 Å and 2 In at 2.90 Å", "replaces_atom": 81, "counts_as_the_interface": true, "energy_eV": {"r2SCAN": 0.0, "HSE06": 0.0}, "band_offset_shift_eV": {"r2SCAN": null, "HSE06": null}}], "change_in_an_electrons_potential_energy": {"about": "In r²SCAN, with the dopant on that lowest site: the median over the other atoms in slices of 4 Å, against the deep atoms of GaSb.", "height_over_the_boundary_A": [-30, -26, -22, -18, -14, -10, -6, -3, 2, 6, 10, 14, 18, 22, 26, 28], "eV": [0.1, 0.08, 0.06, 0.02, -0.02, -0.08, -0.19, -0.27, -0.26, -0.11, -0.01, 0.05, 0.09, 0.11, 0.11, 0.11]}, "why_null": ["For r²SCAN's shift, HSE06's shift and a shift in sites: the doped cell has a partly filled band or bent bands, so that the shift depends on where it's read."], "structures": {"about": "Cartesian positions in Å, both relaxed in r²SCAN. The doped one has the lowest site at the interface, and began from PET-MAD's relaxed structure. Atoms count from 1.", "cell": [[8.672, 0.0, 0.0], [0.0, 8.672, 0.0], [0.0, 0.0, 61.5355]], "boundary_z": 32.34, "clean": ["Sb -0.001 2.169 0.822", "Sb -0.002 6.504 0.822", "Sb 4.335 2.169 0.822", "Sb 4.335 6.505 0.823", "Ga -0.002 0.000 2.342", "Ga -0.001 4.337 2.342", "Ga 4.335 0.001 2.343", "Ga 4.334 4.337 2.342", "Sb 2.166 0.001 3.878", "Sb 2.167 4.337 3.879", "Sb 6.503 0.001 3.879", "Sb 6.503 4.337 3.878", "Ga 2.166 2.169 5.411", "Ga 2.167 6.505 5.411", "Ga 6.503 2.169 5.411", "Ga 6.502 6.505 5.411", "Sb -0.001 2.169 6.945", "Sb -0.001 6.505 6.944", "Sb 4.335 2.169 6.944", "Sb 4.335 6.505 6.945", "Ga -0.001 0.001 8.478", "Ga -0.001 4.337 8.478", "Ga 4.335 0.001 8.478", "Ga 4.335 4.337 8.478", "Sb 2.167 0.001 10.011", "Sb 2.167 4.337 10.012", "Sb 6.503 0.001 10.012", "Sb 6.503 4.337 10.011", "Ga 2.167 2.169 11.545", "Ga 2.167 6.505 11.545", "Ga 6.503 2.169 11.545", "Ga 6.503 6.505 11.545", "Sb -0.001 2.169 13.078", "Sb -0.001 6.505 13.078", "Sb 4.335 2.169 13.078", "Sb 4.335 6.505 13.078", "Ga -0.001 0.001 14.612", "Ga -0.001 4.337 14.612", "Ga 4.335 0.001 14.612", "Ga 4.335 4.337 14.612", "Sb 2.167 0.001 16.145", "Sb 2.167 4.337 16.145", "Sb 6.503 0.001 16.145", "Sb 6.503 4.336 16.145", "Ga 2.167 2.169 17.678", "Ga 2.167 6.505 17.678", "Ga 6.503 2.168 17.679", "Ga 6.503 6.504 17.678", "Sb 0.000 2.168 19.212", "Sb -0.001 6.504 19.212", "Sb 4.335 2.168 19.212", "Sb 4.335 6.504 19.212", "Ga 0.000 0.000 20.745", "Ga 0.000 4.336 20.745", "Ga 4.336 0.000 20.745", "Ga 4.336 4.336 20.745", "Sb 2.168 0.000 22.279", "Sb 2.168 4.336 22.279", "Sb 6.504 0.000 22.279", "Sb 6.504 4.336 22.279", "Ga 2.168 2.168 23.812", "Ga 2.168 6.504 23.812", "Ga 6.504 2.168 23.812", "Ga 6.504 6.504 23.812", "Sb 0.000 2.168 25.345", "Sb 0.000 6.504 25.345", "Sb 4.336 2.168 25.345", "Sb 4.336 6.504 25.345", "Ga 0.000 0.000 26.879", "Ga 0.000 4.336 26.879", "Ga 4.336 0.000 26.879", "Ga 4.336 4.336 26.879", "Sb 2.168 0.000 28.411", "Sb 2.168 4.336 28.412", "Sb 6.504 0.000 28.412", "Sb 6.504 4.336 28.412", "Ga 2.168 2.168 29.947", "Ga 2.168 6.504 29.948", "Ga 6.504 2.168 29.948", "Ga 6.504 6.504 29.948", "Sb 0.000 2.168 31.468", "Sb 0.000 6.504 31.467", "Sb 4.336 2.168 31.467", "Sb 4.336 6.504 31.468", "In 0.000 0.000 33.227", "In 0.000 4.336 33.226", "In 4.336 0.000 33.226", "In 4.335 4.336 33.227", "As 2.168 0.000 34.748", "As 2.167 4.336 34.749", "As 6.504 0.000 34.748", "As 6.504 4.336 34.748", "In 2.168 2.168 36.273", "In 2.168 6.504 36.273", "In 6.504 2.168 36.272", "In 6.503 6.504 36.273", "As -0.001 2.168 37.792", "As 0.000 6.504 37.792", "As 4.336 2.167 37.792", "As 4.336 6.504 37.792", "In 0.000 0.000 39.313", "In -0.001 4.336 39.313", "In 4.336 0.000 39.313", "In 4.336 4.335 39.313", "As 2.168 0.000 40.833", "As 2.168 4.335 40.833", "As 6.504 0.000 40.833", "As 6.503 4.336 40.833", "In 2.168 2.168 42.353", "In 2.168 6.503 42.353", "In 6.504 2.168 42.353", "In 6.504 6.504 42.353", "As 0.000 2.167 43.873", "As 0.000 6.503 43.873", "As 4.336 2.168 43.873", "As 4.336 6.504 43.873", "In 0.000 -0.001 45.393", "In 0.000 4.335 45.392", "In 4.336 0.000 45.393", "In 4.336 4.336 45.393", "As 2.168 0.000 46.912", "As 2.168 4.336 46.913", "As 6.504 0.000 46.913", "As 6.504 4.335 46.912", "In 2.168 2.168 48.432", "In 2.168 6.504 48.433", "In 6.504 2.168 48.433", "In 6.504 6.503 48.432", "As 0.000 2.167 49.952", "As -0.001 6.504 49.952", "As 4.336 2.168 49.952", "As 4.336 6.504 49.953", "In 0.000 -0.001 51.473", "In 0.000 4.336 51.472", "In 4.336 0.000 51.472", "In 4.335 4.336 51.473", "As 2.168 0.000 52.992", "As 2.167 4.336 52.993", "As 6.503 0.000 52.992", "As 6.504 4.336 52.992", "In 2.167 2.167 54.512", "In 2.168 6.504 54.512", "In 6.504 2.168 54.512", "In 6.503 6.504 54.512", "As -0.001 2.168 56.033", "As -0.001 6.504 56.033", "As 4.335 2.168 56.033", "As 4.335 6.504 56.033", "In -0.001 -0.001 57.552", "In -0.001 4.336 57.552", "In 4.335 0.000 57.552", "In 4.334 4.336 57.552", "As 2.167 0.000 59.077", "As 2.167 4.336 59.078", "As 6.503 0.000 59.077", "As 6.503 4.336 59.076", "In 2.167 2.168 60.599", "In 2.167 6.504 60.599", "In 6.503 2.168 60.599", "In 6.502 6.503 60.598"], "doped": ["Sb 0.000 2.167 0.836", "Sb 0.000 6.503 0.836", "Sb 4.336 2.167 0.836", "Sb 4.336 6.503 0.836", "Ga 0.001 -0.001 2.352", "Ga 0.001 4.335 2.352", "Ga 4.337 -0.001 2.352", "Ga 4.337 4.335 2.352", "Sb 2.169 -0.001 3.886", "Sb 2.169 4.335 3.886", "Sb 6.505 -0.002 3.886", "Sb 6.505 4.334 3.886", "Ga 2.169 2.166 5.414", "Ga 2.169 6.503 5.414", "Ga 6.504 2.166 5.414", "Ga 6.505 6.502 5.414", "Sb 0.001 2.166 6.946", "Sb 0.001 6.502 6.946", "Sb 4.337 2.166 6.947", "Sb 4.337 6.502 6.947", "Ga 0.001 -0.002 8.475", "Ga 0.001 4.333 8.475", "Ga 4.337 -0.002 8.476", "Ga 4.337 4.334 8.476", "Sb 2.168 -0.002 10.007", "Sb 2.168 4.333 10.007", "Sb 6.505 -0.002 10.007", "Sb 6.505 4.333 10.007", "Ga 2.169 2.166 11.537", "Ga 2.168 6.501 11.535", "Ga 6.505 2.166 11.537", "Ga 6.505 6.501 11.535", "Sb 0.001 2.166 13.069", "Sb 0.001 6.501 13.069", "Sb 4.337 2.166 13.069", "Sb 4.336 6.502 13.065", "Ga 0.000 -0.003 14.598", "Ga 0.000 4.334 14.598", "Ga 4.336 -0.004 14.596", "Ga 4.336 4.336 14.596", "Sb 2.169 -0.003 16.129", "Sb 2.169 4.335 16.129", "Sb 6.503 -0.003 16.129", "Sb 6.503 4.336 16.129", "Ga 2.170 2.166 17.655", "Ga 2.167 6.502 17.661", "Ga 6.501 2.166 17.655", "Ga 6.504 6.502 17.661", "Sb 0.000 2.167 19.181", "Sb 0.000 6.503 19.196", "Sb 4.336 2.167 19.191", "Sb 4.336 6.503 19.194", "Ga -0.001 0.005 20.717", "Ga -0.001 4.329 20.716", "Ga 4.335 0.000 20.722", "Ga 4.335 4.334 20.722", "Sb 2.165 0.002 22.253", "Sb 2.165 4.332 22.252", "Sb 6.505 0.002 22.253", "Sb 6.505 4.333 22.253", "Ga 2.171 2.168 23.787", "Ga 2.165 6.503 23.775", "Ga 6.499 2.168 23.787", "Ga 6.505 6.503 23.776", "Sb -0.001 2.168 25.318", "Sb -0.001 6.504 25.312", "Sb 4.335 2.167 25.331", "Sb 4.334 6.503 25.303", "Ga 0.000 -0.001 26.843", "Ga 0.000 4.337 26.844", "Ga 4.335 -0.008 26.847", "Ga 4.335 4.343 26.847", "Sb 2.165 -0.017 28.384", "Sb 2.165 4.354 28.385", "Sb 6.506 -0.019 28.383", "Sb 6.506 4.355 28.383", "Ga 2.236 2.169 29.880", "Ga 2.175 6.505 29.943", "Ga 6.424 2.168 29.875", "Ga 6.492 6.504 29.944", "Te -0.006 2.168 31.469", "Sb -0.002 6.504 31.459", "Sb 4.332 2.169 31.485", "Sb 4.334 6.505 31.465", "In 0.000 -0.066 33.319", "In 0.000 4.402 33.318", "In 4.337 -0.011 33.239", "In 4.337 4.349 33.239", "As 2.187 0.008 34.777", "As 2.186 4.329 34.776", "As 6.486 0.008 34.777", "As 6.486 4.329 34.777", "In 2.166 2.169 36.326", "In 2.173 6.505 36.319", "In 6.502 2.168 36.326", "In 6.493 6.504 36.319", "As -0.001 2.169 37.830", "As -0.002 6.505 37.817", "As 4.334 2.168 37.833", "As 4.333 6.504 37.837", "In -0.001 -0.005 39.359", "In -0.001 4.342 39.359", "In 4.335 0.000 39.366", "In 4.335 4.336 39.367", "As 2.165 0.002 40.875", "As 2.165 4.336 40.875", "As 6.505 0.002 40.874", "As 6.505 4.335 40.875", "In 2.163 2.169 42.401", "In 2.166 6.505 42.399", "In 6.507 2.168 42.401", "In 6.504 6.505 42.398", "As -0.001 2.169 43.920", "As -0.001 6.505 43.915", "As 4.335 2.169 43.912", "As 4.335 6.505 43.913", "In -0.001 0.000 45.438", "In -0.001 4.338 45.437", "In 4.335 0.001 45.434", "In 4.335 4.336 45.434", "As 2.168 0.000 46.953", "As 2.168 4.337 46.953", "As 6.502 0.000 46.953", "As 6.502 4.337 46.953", "In 2.168 2.169 48.470", "In 2.168 6.505 48.471", "In 6.503 2.169 48.470", "In 6.502 6.505 48.471", "As -0.001 2.169 49.988", "As -0.001 6.505 49.988", "As 4.335 2.169 49.989", "As 4.335 6.505 49.990", "In -0.001 0.001 51.504", "In -0.001 4.337 51.504", "In 4.335 0.001 51.505", "In 4.335 4.337 51.505", "As 2.167 0.001 53.024", "As 2.167 4.337 53.024", "As 6.504 0.001 53.024", "As 6.504 4.336 53.024", "In 2.167 2.169 54.539", "In 2.167 6.505 54.539", "In 6.504 2.169 54.539", "In 6.504 6.505 54.539", "As 0.000 2.168 56.059", "As -0.001 6.504 56.059", "As 4.336 2.168 56.059", "As 4.335 6.504 56.059", "In 0.000 0.000 57.573", "In 0.000 4.336 57.573", "In 4.336 0.000 57.573", "In 4.336 4.336 57.573", "As 2.168 0.000 59.097", "As 2.168 4.336 59.097", "As 6.504 0.000 59.097", "As 6.504 4.336 59.097", "In 2.168 2.168 60.614", "In 2.168 6.504 60.614", "In 6.504 2.168 60.614", "In 6.504 6.504 60.614"]}, "run_times": ["r²SCAN relaxation in our DFT code, 13 runs (160 atoms): 479 to 1,266 s each on 16 vCPUs (AMD EPYC).", "search of the dopant's sites with the learned potential PET-MAD (160 atoms): 81 s on 16 vCPUs (Intel Xeon).", "r²SCAN single point in our DFT code, 4 runs (160 atoms): 305 to 345 s each on 32 vCPUs (AMD EPYC).", "r²SCAN single point in our DFT code, 5 runs (160 atoms): 417 to 796 s each on 60 vCPUs (AMD EPYC, Intel Xeon).", "HSE06 single point in our DFT code, 8 runs (160 atoms): 140 to 508 s each on 60 vCPUs (AMD EPYC, Intel Xeon).", "r²SCAN single point in our DFT code, 8 runs (160 atoms): 92 to 138 s each on 16 vCPUs (AMD EPYC).", "r²SCAN band edges of a bulk crystal in our DFT code, 4 runs (2 atoms): 5 to 9 s each on 16 vCPUs (AMD EPYC).", "HSE06 band edges of a bulk crystal in our DFT code, 2 runs (2 atoms): 11 to 12 s each on 16 vCPUs (AMD EPYC)."]}